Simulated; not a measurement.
{"formula": "TbCu4Al8", "space_group": "I4/mmm", "property": "surface energy and work function", "of": {"face": "(1 0 0)", "terminations": ["TbAl4, with Al at 1.33 Å beneath it as cut", "Al, with Al at 0.59 Å and 4 Cu at 0.86 Å beneath it as cut"]}, "method": {"name": "r²SCAN on a slab", "program": "our DFT code", "known_error": "In our r²SCAN tests, work functions were 0.2 eV too low on average and up to 0.7 (37 faces of 16 crystals), and five elements' mean surface energies within 21% of measurement; compounds' are untested."}, "notes": ["The surface stress is rough: in our test on one face of a metal, it went from 0.8 to 1.9 N/m with the mesh and the thickness.", "The cut breaks 24.7 Al–Al (2.65 to 3.16 Å), 18.0 Cu–Al (2.54 to 2.67 Å), 9.0 Tb–Cu (3.34 Å) and 6.7 Tb–Al (3.04 to 3.19 Å) bonds per nm², for the two new faces together.", "The slab's two sides differ, so its energy and stress are their means, and any pair of numbers is in the order of the terminations.", "The slab is bare and stoichiometric. A learned potential (PET-OMat) chose its cut and starting positions, from which r²SCAN relaxed it, with its middle held. A reconstruction may have been missed, and no other thickness was tried.", "The remaining notes are on the crystal's structure and ground state.", "Tb is calculated as trivalent, with its 4f electrons held in the core, so their moment and levels are left out. Its PAW file is pslibrary's, regenerated with an added f projector that was set by agreement with VASP."], "values": {"mean_surface_energy_J_per_m2": 1.11, "work_function_eV": [3.99, 4.4], "mean_tensile_surface_stress_averaged_over_directions_N_per_m": 2.4, "outer_atoms_move_out_from_slab_middle_A": [{"Tb": -0.03, "Al": 0.06}, {"Al": -0.13}]}, "structure": {"cell": {"a": 8.741, "c": 5.095}, "sites": [["Tb", "2a", 0, 0, 0], ["Cu", "8f", 0.25, 0.25, 0.25], ["Al", "8i", 0.3483, 0, 0], ["Al", "8j", 0.2806, 0.5, 0]], "relaxed_in": "r²SCAN", "starting_structure": "a calculated one from the Materials Project", "slab": {"atoms": 39, "thickness_A": 13.1, "surface_cell": {"a": 5.09, "b": 8.74, "gamma": 90.0}}}, "ground_state": {"method": "r²SCAN", "program": "our DFT code", "energy_above_hull_meV_per_atom": 0, "magnetic_order_without_4f_moments": "none"}, "notes_on_the_results": {"notes": ["Another cut of this face gives 1.19 J/m², as the mean of its two sides."]}, "run_times": {"this_property": ["The learned potential PET-OMat, first guess at the structure, which DFT may not use (13 atoms): 11 s on 4 vCPUs (Intel Xeon).", "The learned potential PET-OMat, screening and relaxations of candidate slabs, 3 runs (at most 112 atoms): from 47 s (1 face) to 5.8 min (12 faces) on 16 vCPUs, summing to 7.7 min.", "Our DFT code, r²SCAN relaxation in a fixed cell (39 atoms, 40 k-points, cell with vacuum, 4 steps): 3.9 min on 4 vCPUs (Intel Xeon Platinum 8259CL).", "Our DFT code, r²SCAN relaxation in a fixed cell, 2 runs (cell with vacuum): 74 s (39 atoms, 36 k-points, 4 steps) and 2.4 min (78 atoms, 20 k-points, 6 steps) on 16 vCPUs (AMD EPYC).", "Our DFT code, r²SCAN single point, 4 runs: from 42 s (13 atoms, 1,215 k-points) to 6.9 min (39 atoms, 81 k-points, cell with vacuum) on 4 vCPUs, summing to 13 min.", "Our DFT code, r²SCAN single point, 2 runs: 72 s (26 atoms, 630 k-points) and 2.0 min (78 atoms, 42 k-points, cell with vacuum) on 16 vCPUs (AMD EPYC).", "Our DFT code, r²SCAN relaxation in a fixed cell, 4 runs (cell with vacuum): from 19 s (26 atoms, 64 k-points, 4 steps) to 3.5 min (78 atoms, 18 k-points, 5 steps) on 16 vCPUs, summing to 6.4 min.", "Our DFT code, r²SCAN single point, 8 runs: from 14 s (13 atoms, 11×11×11 k-mesh) to 8.5 min (78 atoms, 45 k-points, cell with vacuum) on 16 vCPUs, summing to 19 min.", "Together these used 12 vCPU-hours.", "These runs were for 7 cuts of its faces together."]}}